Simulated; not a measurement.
{"property": "adsorption energy", "adsorbate": "SnCl4", "adsorbate_name": "tin tetrachloride", "adsorbate_formula": "Cl4Sn", "surface": "bare α-Al₂O₃(0001)", "series": ["Adsorption of the compounds MCl4 on bare α-Al₂O₃(0001), changing the central atom M", "Adsorption of SnCl4 on bare oxides, changing the oxide", "Adsorption of SnCl4 on α-Al₂O₃(0001), changing how the surface is ended"], "definition": "The energy of the slab with one adsorbate, less those of the relaxed clean slab and the free adsorbate, so that a negative one means binding. It has no zero-point, thermal or spin–orbit term.", "method": "Plane-wave PAW DFT, with a dipole correction and Gaussian smearing of 0.01 eV, extrapolated to none. r²SCAN+rVV10 relaxed the slabs at a cutoff of 570 eV with the Γ point. rev-vdW-DF2, RPBE-D3, HSE06-D3 and ωB97M-V are self-consistent single points on those structures, at 510 eV (570 for ωB97M-V). D3 is the dftd3 library's, with zero damping for RPBE and Becke–Johnson damping for HSE06. The free adsorbate is in a box, at Γ. The DFT code's cutoffs are the middle of a smooth edge, and its single points have its search for lower electronic states. The slab's runs have no spin, and that with the adsorbate was tested for a magnetic state.", "slab": "The slab was cut from the bulk crystal, with 4 Al–O₃–Al layers, of which the lowest is held. Its back is bare and relaxed. Its cell has 56 Al and 84 O, and one adsorbate on one side, which is 0.73 per nm².", "search": "The learned potential PET-MAD with D3 and another learned potential proposed poses from 208 starts and 48 further moves. DFT took a few steps in 16 trials, and went on to relax 7. The search was for the whole molecule, and didn't look for its reactions, whose products may lie much lower. Whichever whole structure was lowest was relaxed further, with a tolerance of 0.005 eV/Å, and 1 that then reacted was dropped, with any similar ones. Starts were put in contact, so a barrier may lie between the gas and a structure here.", "known_errors": "Against 25 measured energies of small molecules on bare MgO, TiO₂ and ZnO, r²SCAN+rVV10 passed our check. It missed them by 0.12 eV on average (20% of their mean), always binding too strongly, and changes between like cases by 0.08 eV (23%). The other methods' errors in the energies were 9% in rev-vdW-DF2, 17% in RPBE-D3, 24% in HSE06-D3 and 19% in ωB97M-V. None of those adsorbates had Cl or Sn, so this case counts as unchecked. In 76 adsorptions of molecules on silicon and, less often, its oxide and nitride, mostly weak ones, the mean differences from our values corrected to CCSD(T) were 8% (0.05 eV) for r²SCAN+rVV10, 10% for rev-vdW-DF2, 12% for ωB97M-V, 15% for RPBE-D3 and 17% for HSE06-D3. In 70 random cases, two searches that were at least as thorough as this one differed by over 0.05 eV in five (by up to 1.2 eV, or about 50%), and in a sixth only one of them found a minimum with the molecule whole. So a lower structure is missed in a few per cent or more. In 25 cases, 1.3 to 2 times the area moved the energy by 0.02 eV on average (1%), and 0.19 at most. In 27 cases on nine crystalline faces, a slab half as thick again moved it by 0.01 eV on average (1%) and 0.08 at most, but on rutile TiO₂(110) the thickness moved it by up to 0.3 eV (12%).", "doubts": ["Some of these results are doubtful; see the notes after them."], "adsorption_energy_eV": {"r²SCAN+rVV10": -2.45, "rev-vdW-DF2": -2.16, "RPBE-D3": -2.02, "HSE06-D3": -2.53, "ωB97M-V": -2.33}, "agreement": "The 5 functionals agree on the sign. They span 0.51 eV, or 21% of r²SCAN+rVV10's value.", "lower_product_from_another_start": {"about": "So in r²SCAN+rVV10 the whole adsorbate is at best metastable. The barrier to this wasn't calculated and may be high, and other products may lie lower.", "binding": "It is split into Cl3Sn (bonded to the surface's Al and O) and Cl (bonded to the surface's Al). Within the adsorbate 1 Sn–Cl bond opened.", "energy_from_the_same_zero_eV": {"r²SCAN+rVV10": -4.16, "rev-vdW-DF2": -3.7, "RPBE-D3": -3.52, "HSE06-D3": -4.24, "ωB97M-V": -4.0}}, "in_r²SCAN+rVV10": {"geometry": {"about": "A bond here is a distance within 0.4 Å of the sum of two covalent radii, or 0.3 Å with H.", "binding": "3 of its Cl are each bonded to 1 Al of the surface; its Sn is bonded to 2 O of the surface.", "bonds_to_the_surface": {"adsorbate Cl (which had bonds to 1 Sn) to surface Al (which had bonds to 3 O)": {"ang": [2.23, 2.27, 2.42], "bond_index_ICOBI": [0.62, 0.58, 0.46]}, "adsorbate Sn (which had bonds to 4 Cl) to surface O (which had bonds to 3 Al)": {"ang": [2.1, 2.11], "bond_index_ICOBI": [0.43, 0.45]}}, "height_of_its_lowest_Sn_over_the_outermost_Al_and_O_ang": 1.79, "its_most_changed_bonds_free_and_adsorbed_ang": {"Sn–Cl": [[2.295, 2.709], [2.295, 2.596], [2.295, 2.476], [2.295, 2.363]]}, "largest_move_in_the_slab_but_for_H_ang": {"Al": 0.44}, "shortest_distance_to_its_periodic_images_ang": 8.2}, "parts_of_the_energy_eV": {"straining_the_slab": 2.94, "straining_the_adsorbate": 3.73, "joining_the_two_in_those_shapes": -9.12}, "rVV10's_term_within_the_whole_eV": -0.57, "bader_charges_e": {"net_on_the_adsorbate's_atoms": -0.36, "at_its_closest_bonds_before_and_after": {"adsorbate Sn (which had bonds to 4 Cl)": [2.08, 2.24], "surface O (which had bonds to 3 Al)": [-1.71, -1.58], "adsorbate Cl (which had bonds to 1 Sn)": [-0.52, -0.73], "surface Al (which had bonds to 3 O)": [2.55, 2.56]}}, "dipole_of_the_free_adsorbate_debye": 0.0, "shift_of_the_vacuum_level_on_adsorption_eV": 0.44, "vibrations": {"about": "Harmonic and unscaled. The slab is fixed but for atoms bonded to the adsorbate (unless 6.5 or more times as heavy as their partner), so some modes are partly the slab's. The zero-point change is with all of it fixed. The adsorbed list has only modes with over 12% of their kinetic energy on the adsorbate, so it may lack the Al–Cl and Sn–O stretching against the surface, in which mostly the slab's lighter atom moves. Modes against the surface are rough, and those under 100 cm⁻¹ aren't listed.", "free_per_cm": [398, 396, 396, 359, 123, 122, 122], "adsorbed_per_cm": [370, 356, 342, 329, 255, 230, 206, 193, 192, 174, 154, 149, 136, 115], "change_of_zero_point_energy_on_adsorption_eV": 0.04}, "structure": {"about": "In Å, from the slab's nearest atom, with z along the outward normal.", "cell_ang": [[12.576, 0.0, 0.0], [-6.288, 10.891, 0.0], [0.0, 0.0, 28.0]], "adsorbate": ["Sn -0.14 -1.22 1.70", "Cl -2.31 -2.60 2.52", "Cl -1.36 0.36 2.97", "Cl 1.28 -3.06 2.54", "Cl 1.75 0.39 2.46"], "nearest_atoms_of_the_slab": ["O 0.00 0.00 0.00", "O -0.83 -2.38 0.08", "Al -2.58 -2.09 0.37", "Al 1.33 1.14 0.37", "Al 2.02 -3.57 0.29", "O 1.75 -1.93 -0.17", "Al 0.30 -1.51 -1.14", "O 2.76 0.49 -0.29", "O -3.76 -3.12 -0.24", "O 0.76 -4.61 -0.23", "O -2.68 -0.45 -0.17", "O -1.74 2.00 -0.16", "O 0.92 2.70 -0.16", "O -1.78 -5.00 -0.19", "O 3.57 -4.17 -0.14", "Al -1.57 0.55 -1.33"]}}, "orbital_levels_from_the_vacuum_eV": {"about": "A thin slab's edges differ from a thick crystal's, and may be those of either face. An empty level within 1.2 eV of the vacuum is left out.", "r²SCAN+rVV10": {"clean_slab_over_the_whole_zone": {"highest_filled": -6.63, "lowest_empty": -1.29}, "free_adsorbate": {"highest_filled": -8.68, "lowest_empty": -3.93}, "with_the_adsorbate_on_the_mesh": {"highest_filled": -6.92, "lowest_empty": -4.58, "shares_of_those_on_the_adsorbate": [0.07, 0.83]}}, "HSE06": {"clean_slab_over_the_whole_zone": {"highest_filled": -7.37}, "free_adsorbate": {"highest_filled": -9.37, "lowest_empty": -3.65}, "with_the_adsorbate_on_the_mesh": {"highest_filled": -7.69, "lowest_empty": -4.29, "shares_of_those_on_the_adsorbate": [0.09, 0.83]}}}, "notes_on_the_results": {"doubts": ["It counts as whole, but has 1 Sn–Cl bond stretched by over 18%, and so has gone part of the way to a reaction."]}, "runs_below": "They are those on the slab with its adsorbate, and any that ran out of memory. The references' had like inputs, and are left out with their warnings. The first steps were stopped after six on purpose, which the DFT code can call a failure.", "run_times": ["relaxations with a learned potential, and not DFT (145 atoms): 39 s on one shared H100.", "search for poses with the learned potential PET-MAD-S 1.6.0 and D3 (145 atoms): 1,007 s on 16 vCPUs (Intel Xeon).", "r²SCAN+rVV10 first steps from several poses in the DFT code, 5 runs (145 atoms): 98 to 242 s each on 8 vCPUs (AMD EPYC).", "r²SCAN+rVV10 relaxation, 7 runs (145 atoms): 32 to 536 s each on 8 vCPUs (AMD EPYC, Intel Xeon).", "r²SCAN+rVV10 forces at displaced structures, for vibrations, in the DFT code, 2 runs (145 atoms): 1,469 to 1,548 s each on 8 vCPUs (AMD EPYC).", "r²SCAN+rVV10 single point, 3 runs (145 atoms): 117 to 196 s each on 8 vCPUs (AMD EPYC).", "rev-vdW-DF2 and RPBE single points, 2 runs (145 atoms): 35 to 42 s each on 8 vCPUs (AMD EPYC).", "HSE06 single point (145 atoms): 309 s on 8 vCPUs (AMD EPYC).", "ωB97M-V single point (145 atoms): 746 s on 8 vCPUs (AMD EPYC).", "HSE06 single point (145 atoms): 12 s on one H200.", "ωB97M-V single point (145 atoms): 17 s on one H200."]}